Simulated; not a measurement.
{"formula": "RuIr5Ga6", "space_group": "Immm", "property": "relaxed structure and formation energy", "method": {"name": "r²SCAN", "program": "our DFT code", "known_error": "On alloys and other crystals with few anions or none in our tests, it missed measured formation enthalpies by 0.05 eV per atom and volumes by 1.5% on average. Its competing phases and elements may have used any of our builds. Put on one zero, their energies agreed within 0.13 meV per atom in nine of ten, but about one magnetic run in fifty ended in another state."}, "notes": ["A learned potential took the relaxation's first steps, and DFT finished it. No distortion of lower symmetry was looked for, except any that an order of spins or orbitals brings, so the crystal may be unstable against one.", "The values with spin–orbit coupling rest on a further run, with no atom moved. All the others leave it out. In our tests on six compounds, our DFT code and VASP differed by 0.01 eV per atom on average in the coupling's effect on the formation energy.", "The hull is built from a list of measured and predicted phases of these elements, in the same method. Most of those were relaxed by a learned potential and then loosely by DFT, which in a few left the potential's cell as it was.", "In our tests the cohesive energies of 22 transition metals missed by 0.4 eV per atom on average, and a compound carries its elements' errors in proportion.", "The states at the Fermi level are averaged over about 0.1 eV.", "A label such as Ir1 counts that element's sites, in the structure's order.", "The formation energy is relative to hcp Ru, fcc Ir and α-Ga.", "Our list of phases has no other structure of this formula, so none was compared."], "values": {"formation_energy_eV_per_atom": -0.467, "energy_above_hull_meV_per_atom": 0, "cohesive_energy_eV_per_atom": 5.38, "band_gap_eV": 0.0, "states_at_fermi_level_per_eV_per_atom": 0.15, "unenhanced_sommerfeld_coefficient_mJ_per_K2_per_mol_of_atoms": 0.35, "density_g_per_cm3": 14.92, "volume_Å3_per_atom": 13.73, "magnetic_order": "none", "formation_energy_with_spin_orbit_eV_per_atom": -0.443, "band_gap_with_spin_orbit_eV": 0.0, "states_at_fermi_level_with_spin_orbit_per_eV_per_atom": 0.13, "dimensions_of_bonding": 3, "is_polar": false, "nearest_neighbours_Å": {"Ru–Ga": 2.59, "Ir–Ga": 2.6}, "neighbours": {"Ru": "8 Ga (4 at 2.59 and 4 at 2.60 Å) and 6 Ir (2 at 3.02 and 4 at 3.04 Å)", "Ir1": "8 Ga (4 at 2.60 and 4 at 2.63 Å), 4 Ir at 3.02 Å and 2 Ru at 3.02 Å", "Ir2": "8 Ga (4 at 2.62 and 4 at 2.63 Å) and 6 Ir (2 at 2.99 and 4 at 3.02 Å)", "Ir3": "8 Ga (4 at 2.60, 2 at 2.61 and 2 at 2.63 Å), 4 Ir (2 at 2.99 and 2 at 3.02 Å) and 2 Ru at 3.04 Å", "Ga1": "2 Ru at 2.60 Å, 6 Ir at 2.63 Å and 6 Ga (1 at 2.96, 4 at 3.00 and 1 at 3.07 Å)", "Ga2": "1 Ru at 2.59 Å, 7 Ir at 2.60 to 2.63 Å and 6 Ga (1 at 2.99, 2 at 3.00 and 3 at 3.05 Å)"}, "lowest_mixture_of_other_formulas": [{"formula": "RuIr3Ga4", "space_group": "I4/mmm", "share_of_atoms": 0.667, "formation_energy_eV_per_atom": -0.472, "structure_is_by_analogy": true}, {"formula": "IrGa", "space_group": "C2/m", "share_of_atoms": 0.333, "formation_energy_eV_per_atom": -0.441, "structure_is_by_analogy": true}], "energy_above_that_mixture_meV_per_atom": -5}, "structure": {"cell": {"a": 4.265, "b": 6.036, "c": 12.8}, "sites": [["Ru", "2a", 0, 0, 0], ["Ir", "2d", 0.5, 0, 0.5], ["Ir", "4i", 0, 0, 0.3335], ["Ir", "4j", 0.5, 0, 0.1693], ["Ga", "4h", 0, 0.2546, 0.5], ["Ga", "8l", 0, 0.2476, 0.1648]], "relaxed_in": "r²SCAN", "before_relaxation": {"source": "a calculated one from the Alexandria database", "space_group": "Immm", "cell": {"a": 4.305, "b": 6.11, "c": 12.949}, "sites": [["Ru", "2a", 0, 0, 0], ["Ir", "2d", 0.5, 0, 0.5], ["Ir", "4i", 0, 0, 0.3335], ["Ir", "4j", 0.5, 0, 0.1693], ["Ga", "4h", 0, 0.2545, 0.5], ["Ga", "8l", 0, 0.2477, 0.1649]]}}, "notes_on_the_results": {"notes": ["The IrGa in the mixture lies 11 meV per atom below a measured form, which is in space group Pm-3m (COD 1523837).", "The relaxed crystal is itself among the listed phases, one from Alexandria.", "No lower state came from starting with parallel or opposed spins."]}, "run_times": {"relaxation_and_ground_state": ["The learned potential PET-MAD, first guess at the structure, which DFT may not use (12 atoms): 14 s on 4 vCPUs (AMD EPYC).", "Our DFT code, r²SCAN single point, 8 runs (12 atoms): from 19 s (192 k-points, light settings) to 52 s (540 k-points) on 4 vCPUs (Intel Xeon), summing to 4.0 min.", "Our DFT code, r²SCAN single point, 4 runs (24 atoms, spin-polarised, light settings): from 23 s (96 k-points) to 37 s (128 k-points) on 16 vCPUs (Intel Xeon), summing to 2.0 min.", "Our DFT code, r²SCAN relaxation (12 atoms, 240 k-points, 4 steps): 14 s on 16 vCPUs (Intel Xeon).", "Our DFT code, r²SCAN single point with band energies (12 atoms, 243 k-points, bands at 210 k-points): 17 s on 16 vCPUs (Intel Xeon).", "Our DFT code, r²SCAN single point with density of states (12 atoms, 135 k-points, 1,080-point k-mesh for the density of states): 14 s on 16 vCPUs (Intel Xeon).", "Our DFT code, r²SCAN+SOC single point with density of states (12 atoms, 135 k-points, 1,080-point k-mesh for the density of states): 70 s on 16 vCPUs (Intel Xeon).", "Together these used 80 vCPU-minutes."]}}